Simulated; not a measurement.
{"formula": "Zr2Ga", "space_group": "I4/mcm", "property": "surface energy and work function", "of": {"face": "(1 0 1)", "termination": "Zr, with Ga at 0.41 Å beneath it as cut"}, "method": {"name": "r²SCAN on a slab", "program": "dft", "known_error": "In our r²SCAN tests, work functions were 0.2 eV too low on average and up to 0.7 (37 faces of 16 crystals), and five elements' mean surface energies within 21% of measurement; compounds' are untested."}, "notes": ["The surface stress is rough: in our test on one face of a metal, it went from 0.8 to 1.9 N/m with the mesh and the thickness.", "The cut breaks 31.1 Zr–Zr (2.92 to 3.59 Å), 13.8 Zr–Ga (2.88 Å) and 3.5 Ga–Ga (2.72 Å) bonds per nm², for the two new faces together.", "The slab is bare and stoichiometric. A learned potential (PET-OMat) chose its cut and starting positions, from which r²SCAN relaxed it. A reconstruction may have been missed, and no other thickness was tried."], "caution": "The crystal's structure or ground state is in some doubt; see the notes after the results.", "values": {"surface_energy_J_per_m2": 1.8, "work_function_eV": 3.59, "tensile_surface_stress_averaged_over_directions_N_per_m": 1.8, "outer_atoms_move_out_from_slab_middle_A": {"Zr": -0.2}}, "structure": {"cell": {"a": 6.7, "c": 5.441}, "sites": [["Zr", "8h", 0.154, 0.654, 0], ["Ga", "4a", 0, 0, 0.25]], "relaxed_in": "r²SCAN", "starting_structure": "a measured one from the Crystallography Open Database", "slab": {"atoms": 24, "thickness_A": 16.9, "surface_cell": {"a": 5.46, "b": 5.46, "gamma": 75.6}}}, "ground_state": {"method": "r²SCAN", "program": "dft", "energy_above_hull_meV_per_atom": 0, "magnetic_order": "none"}, "notes_on_the_results": {"notes": ["The remaining notes are on the crystal's structure and ground state.", "Learned potentials relaxed some other structures of this formula and put them higher, and DFT didn't calculate them, so one may still be lower."]}, "run_times": {"this_property": ["The learned potential PET-OMat, first guess at the structure, which DFT may not use (6 atoms): 11 s on 4 vCPUs (Intel Xeon).", "The learned potential PET-OMat, screening and relaxations of candidate slabs, 3 runs (at most 112 atoms): from 37 s (1 face) to 2.5 min (14 faces) on 16 vCPUs (AMD EPYC), summing to 4.0 min.", "r²SCAN relaxation in a fixed cell (24 atoms, 49 k-points, cell with vacuum, 6 steps): 32 s on 16 vCPUs (AMD EPYC).", "r²SCAN relaxation in a fixed cell (18 atoms, 49 k-points, cell with vacuum, 5 steps): 83 s on 4 vCPUs (Intel Xeon Platinum 8375C).", "r²SCAN single point, 4 runs: from 24 s (6 atoms, 1,600 k-points) to 3.4 min (24 atoms, 100 k-points, cell with vacuum) on 4 vCPUs, summing to 4.8 min.", "r²SCAN relaxation in a fixed cell, 2 runs (cell with vacuum): 20 s (30 atoms, 42 k-points, 6 steps) and 80 s (60 atoms, 21 k-points, 8 steps) on 16 vCPUs (AMD EPYC).", "r²SCAN single point, 3 runs: from 13 s (12 atoms, 1,000 k-points) to 62 s (60 atoms, 50 k-points, cell with vacuum) on 16 vCPUs (AMD EPYC), summing to 94 s.", "r²SCAN single point (6 atoms, 1,800 k-points): 63 s on 4 vCPUs (Intel Xeon).", "Together these used 2.6 vCPU-hours.", "These runs were for 4 cuts of its faces together."]}}